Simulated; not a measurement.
{"property": "how strain changes a hop's barrier", "host": "4H-SiC", "formula": "SiC", "defect": "an interstitial Ta", "symbol": "Ta_i", "method": "Plane-wave PAW DFT, in a supercell of 160 sites with one k-point away from Γ, Gaussian smearing of 0.01 eV and no symmetry, at 0 K and without vibrations, dispersion or spin–orbit coupling. The starts are the lowest form and the highest saddle of the lowest path for long-range travel that a search with elastic bands had found in r²SCAN, without strain and with an older build. r²SCAN relaxed the atoms to 0.005 eV/Å without strain, and to 0.01 at each strain of the series. The saddle, to twice those forces, came from a minimum-mode search that tested its curvature and order once but not its ends, and was mostly followed by relaxations across that mode and our own Newton steps along it. HSE06 and PBEsol each moved the atoms again, without strain. Each method has its own lattice and elastic constants, and its cutoff's middle is 450 eV in r²SCAN, 390 eV in HSE06 and 390 eV in PBEsol. Each relaxed cell was searched for lower electronic states, with an open shell's net spin held. A strained one starts from the unstrained structure and magnetic order, so another form may come lower under strain. Dipoles come from the stress less the perfect supercell's, averaged over the defect's own symmetry.", "known_error": "This kind missed its check against measurements. The main methods missed five measured migration volumes, all small, by 93% of their mean size on average. Only one was in a host with a gap, germanium, where r²SCAN has the right sign but over twice the size. No saddle's anisotropy was checked. A migration volume can depend on the supercell's size, mostly in oxides and Ge. In r²SCAN a larger supercell changed 13 of 77 migration volumes by over 10% and 0.5 Å³, with a median of 19% among those. Ten of them were among the 32 in oxides, and two among the five in Ge.", "definitions": "Strain and stress are positive in tension. The conventional cell's a lies along x and its b in the plane of x and y, and tensors are listed as xx, yy, zz, yz, xz and xy. The elastic dipole is minus the formation energy's slope in the strain, with the atoms' chemical potentials fixed. The relaxation volume is that energy's slope in the pressure, where 1 Å³ is 6.24 meV/GPa. It's the crystal's change of volume at a fixed number of sites. An atom's listed neighbours are only its nearest, and may leave out bonds that are over about a tenth longer. The barrier is the saddle's energy over the lowest form's, which needn't lie beside it, and leaves out the defect's formation. The migration dipole is the saddle's less the mean over the lowest form's orientations, and a positive migration volume means that pressure raises the barrier. Under biaxial strain the crystal is a film on the named plane with a free face, and under uniaxial stress a bar along the named direction with free sides, both by linear elasticity. Slopes are for the printed orientation under each equivalent plane or direction. The series takes at each sign the one that lowers the energy most, as if the defect could turn, and does so for the form and the saddle separately, so it gives the easiest copy of this hop, which needn't be enough for long-range travel. The barrier's slopes hold only while a strain splits the lowest form's orientations by less than kT.", "notes": ["Another path's top lay within 0.15 eV of this saddle, and could come lower under strain.", "This charge needn't be the stable one at a given Fermi level.", "The series changes the barrier by more than the margin at which the search met another saddle on this path. No such rival was strained, so at the larger strains this needn't be the barrier to travel.", "Without strain, one such path runs only within one plane, or any equivalent one, and the search found none as low that spreads further.", "All the methods share a supercell and k-point that needn't have the host's symmetry. Where an unpaired electron has nearly equal orbitals to choose from, that can pick one or turn the dipole.", "In PBEsol the dipole of the lowest form has other axes than in r²SCAN, so that state has turned or taken another distortion."], "host_crystal": {"space_group": "P6_3mc", "a_b_c_Å": {"r²SCAN": [3.078, 3.078, 10.077], "HSE06": [3.073, 3.073, 10.056], "PBEsol": [3.078, 3.078, 10.075]}, "volume_per_atom_Å3": {"r²SCAN": 10.33, "HSE06": 10.28, "PBEsol": 10.33}, "bulk_modulus_GPa": {"r²SCAN": 227, "HSE06": 233, "PBEsol": 222}, "elastic_constants_in_r²SCAN_GPa": {"C11": 524, "C12": 108, "C13": 51, "C33": 573, "C44": 172, "C66": 208}, "band_gap_eV": {"r²SCAN": 2.61, "HSE06": 3.15, "PBEsol": 2.12}, "gap_under_pressure_meV_per_GPa": {"r²SCAN": 2.2, "HSE06": 2.4, "PBEsol": 1.1}}, "lowest_form": {"charge": 0, "net_spin_μB": 1, "structure_in_r²SCAN": {"point_group_within_0.04_Å": "m", "in_words": "One Ta lies between the sites, with 6 C at 2.08 to 2.49 Å, 3 Si at 2.30 to 2.31 Å, 2 Si at 2.47 to 2.49 Å and 1 Si at 2.67 Å. One Si has 1 C at 1.79 Å, 2 C at 1.96 Å and 1 Ta at 2.31 Å, and lies 0.69 Å from a site of Si, which in the perfect crystal has 4 neighbours at a mean 1.89 Å. The largest moments, in μB, are 0.20 on Si.", "nearest_atoms_Å": ["Si 0.00 -0.85 -0.78", "Ta 0.00 0.85 0.78", "C 0.00 -2.64 -0.81", "C 1.65 0.21 -0.79", "C -1.64 0.22 -0.79", "C -0.02 -0.78 2.08", "C 1.57 2.01 1.85", "C -1.59 2.00 1.84", "Si 1.71 2.04 -0.19", "Si -1.73 2.05 -0.17", "Si 1.61 0.10 2.50", "Si -1.62 0.09 2.51", "C 0.00 2.83 -0.73", "Si -0.01 2.91 2.47"]}, "Bader_charges_and_volumes_in_r²SCAN": "Ta +0.80 e and 12.0 Å³; Si +2.05 e and 7.0 Å³; the perfect host's C -2.89 e and 16.4 Å³; the perfect host's Si +2.89 e and 4.2 Å³", "elastic_dipole_eV": {"r²SCAN": [27.8, 24.5, 29.8, 1.1, 0.0, 0.0], "HSE06": [28.0, 24.4, 29.1, 1.3, -0.7, -2.0], "PBEsol": [25.9, 23.7, 26.4, 1.4, -0.7, -2.9]}, "relaxation_volume_Å3": {"r²SCAN": 19.3, "HSE06": 18.7, "PBEsol": 18.3}}, "saddle": {"charge": 0, "net_spin_μB": 1, "structure_in_r²SCAN": {"point_group_within_0.04_Å": "1", "in_words": "One Ta lies between the sites, with 3 C at 2.09 to 2.23 Å, 1 Si at 2.17 Å, 3 Si at 2.38 to 2.44 Å and 3 C at 2.55 to 2.63 Å. One Si lies between the sites, with 1 C at 1.77 Å, 1 C at 1.96 Å and 1 Ta at 2.17 Å. A site of Si, which in the perfect crystal has 4 neighbours at a mean 1.89 Å, is empty, with 4 C at 2.17 to 2.35 Å from its middle. The host's other largest moves are C by 0.47 Å, C by 0.39 Å and C by 0.34 Å. The largest moments, in μB, are 0.23 on Ta and 0.15 on Si.", "nearest_atoms_Å": ["Si 0.45 0.76 -0.59", "Ta -0.22 -0.96 0.55", "C -0.20 2.40 -0.78", "C 1.59 -0.82 -0.73", "C -0.28 0.15 2.31", "C -2.00 -0.85 -0.64", "Si -0.27 -1.63 2.83", "Si 1.46 -2.61 0.00", "Si -1.96 -2.59 0.00", "C 1.31 -2.45 1.94", "C -1.80 -2.46 1.94", "C -0.23 -3.33 -0.59"]}, "Bader_charges_and_volumes_in_r²SCAN": "Ta +0.92 e and 13.2 Å³; Si +1.76 e and 8.5 Å³", "elastic_dipole_eV": {"r²SCAN": [34.9, 29.4, 33.7, -3.0, -3.1, 1.8], "HSE06": [35.2, 29.1, 33.2, -2.6, -3.0, 0.7], "PBEsol": [33.3, 27.2, 30.1, -2.5, -3.2, 0.1]}, "relaxation_volume_Å3": {"r²SCAN": 23.1, "HSE06": 22.4, "PBEsol": 21.8}}, "hop": {"largest_moves_between_its_ends": "Si by (1.5, 0.6, -0.4) Å and Ta by (-0.2, 1.3, -0.5) Å", "barrier_eV": {"r²SCAN": 1.98, "HSE06": 1.99, "PBEsol": 1.91}, "migration_dipole_eV": {"r²SCAN": [8.8, 3.3, 3.9, -3.0, -3.1, 1.8], "HSE06": [9.0, 2.9, 4.0, -2.6, -3.0, 0.7], "PBEsol": [8.4, 2.3, 3.7, -2.5, -3.2, 0.1]}, "migration_volume_Å3": {"r²SCAN": 3.8, "HSE06": 3.7, "PBEsol": 3.5}, "slopes_of_the_barrier": {"meV_per_%_of_biaxial_strain": {"(0 0 1)": {"r²SCAN": -114, "HSE06": -111, "PBEsol": -100}}, "meV_per_%_of_strain_under_uniaxial_stress": {"[1 0 0]": {"r²SCAN": -78, "HSE06": -81, "PBEsol": -76}, "[1 1 0]": {"r²SCAN": -48, "HSE06": -33, "PBEsol": -21}, "[0 1 0]": {"r²SCAN": -11, "HSE06": -18, "PBEsol": -20}}}, "classical_rates_with_an_assumed_prefactor_of_1e13_per_s": {"at_400_°C": {"log10_of_hops_per_s": {"r²SCAN": -1.8, "HSE06": -1.9, "PBEsol": -1.3}, "factor_at_1_GPa_of_pressure": {"r²SCAN": 0.67, "HSE06": 0.67, "PBEsol": 0.69}, "range_of_the_methods_in_decades": 0.6}, "at_1000_°C": {"log10_of_hops_per_s": {"r²SCAN": 5.2, "HSE06": 5.1, "PBEsol": 5.5}, "factor_at_1_GPa_of_pressure": {"r²SCAN": 0.81, "HSE06": 0.81, "PBEsol": 0.82}, "range_of_the_methods_in_decades": 0.3}}}, "agreement_of_the_methods": "Each of the defect's volumes and slopes has 3 methods. Of the 7 that aren't close to zero, they agree on every sign, and their range is a median 7% of the largest size.", "series_in_r²SCAN": {"hydrostatic_pressure": {"volume_change_%": [-1.5, 0.0, 1.5], "pressure_GPa": [3.51, 0.0, -3.3], "lowest_form": {"change_in_formation_energy_meV": [418, 0, -403], "mean_distance_from_Ta_to_its_3_nearest_C_Å": [2.17, 2.18, 2.191]}, "saddle": {"change_in_formation_energy_meV": [497, 0, -484], "mean_distance_from_Ta_to_its_3_nearest_C_Å": [2.143, 2.149, 2.156]}, "barrier_eV": [2.056, 1.977, 1.896]}, "biaxial_strain_on_(0 0 1)": {"strain_%": [-2.0, -1.0, 0.0, 1.0, 2.0], "stress_GPa": [-13.58, -6.51, 0.0, 5.98, 11.45], "volume_change_per_unit_strain": 1.82, "lowest_form": {"change_in_formation_energy_meV": [915, 464, 0, -475, -960], "mean_distance_from_Ta_to_its_3_nearest_C_Å": [2.156, 2.168, 2.18, 2.193, 2.205]}, "saddle": {"change_in_formation_energy_meV": [1148, 579, 0, -595, -1222], "mean_distance_from_Ta_to_its_3_nearest_C_Å": [2.132, 2.14, 2.149, 2.165, 2.167]}, "barrier_eV": [2.21, 2.092, 1.977, 1.857, 1.715]}, "uniaxial_stress_along_[1 0 0]_unless_another_is_named": {"strain_%": [-1.0, 0.0, 1.0], "stress_GPa": [-5.12, 0.0, 4.86], "volume_change_per_unit_strain": 0.73, "lowest_form": {"direction": ["[1 1 0]", null, "[1 0 0]"], "change_in_formation_energy_meV": [151, 0, -213], "mean_distance_from_Ta_to_its_3_nearest_C_Å": [2.175, 2.18, 2.186]}, "saddle": {"direction": ["[0 1 0]", null, "[1 0 0]"], "change_in_formation_energy_meV": [196, 0, -276], "mean_distance_from_Ta_to_its_3_nearest_C_Å": [2.139, 2.149, 2.163]}, "barrier_eV": [2.021, 1.977, 1.914]}}, "run_times": ["r²SCAN relaxation and search for lower states of the perfect supercell, in the DFT code (160 atoms): 68 s on 8 vCPUs (AMD EPYC).", "r²SCAN relaxation and search for lower states, in the DFT code (161 atoms): 241 s on 8 vCPUs (Intel Xeon).", "r²SCAN relaxations and searches for lower states under strain of the perfect supercell, in the DFT code, 5 runs (160 atoms): 83 to 167 s each on 8 vCPUs (AMD EPYC).", "r²SCAN relaxations and searches for lower states under strain, in the DFT code (161 atoms): 1,398 s on 8 vCPUs (Intel Xeon).", "r²SCAN saddle search and search for lower states, in the DFT code (161 atoms): 1,488 s on 8 vCPUs (Intel Xeon).", "r²SCAN saddle searches and searches for lower states under strain, in the DFT code (161 atoms): 5,697 s on 8 vCPUs (Intel Xeon).", "HSE06 relaxation and search for lower states of the perfect supercell, in the DFT code (160 atoms): 23 s on one H100.", "HSE06 relaxation and search for lower states, in the DFT code (161 atoms): 2,797 s on 8 vCPUs (Intel Xeon).", "HSE06 saddle search and search for lower states, in the DFT code (161 atoms): 23,631 s on 8 vCPUs (Intel Xeon).", "PBEsol relaxation and search for lower states of the perfect supercell, in the DFT code (160 atoms): 33 s on 8 vCPUs (AMD EPYC).", "PBEsol relaxation and search for lower states, in the DFT code (161 atoms): 97 s on 8 vCPUs (AMD EPYC).", "PBEsol saddle search and search for lower states, in the DFT code (161 atoms): 1,509 s on 8 vCPUs (Intel Xeon)."]}